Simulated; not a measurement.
{"formula": "MgNbRuIr", "space_group": "F-43m", "property": "electron–phonon coupling and superconductivity", "method": {"name": "An attempt at harmonic phonons and their coupling to the electrons by linear response in PBEsol, with spin–orbit coupling, and then at the isotropic Eliashberg equations, with an assumed μ* of 0.13, the conventional value (arXiv:cond-mat/9604124), which we take at the phonons' root mean square energy", "program": "dft"}, "notes": ["The second relaxation has no spin–orbit coupling.", "It's in PBEsol since we don't run r²SCAN's linear response with spin–orbit coupling."], "caution": "Some of these results are doubtful; see the notes after them.", "values": {"electron_phonon_coupling_lambda": null, "superconducting_temperature_K": null}, "structure": {"cell": {"a": 6.244}, "sites": [["Mg", "4a", 0, 0, 0], ["Nb", "4b", 0.5, 0.5, 0.5], ["Ru", "4c", 0.25, 0.25, 0.25], ["Ir", "4d", 0.75, 0.75, 0.75]], "relaxed_in": "r²SCAN", "starting_structure": "a calculated one from the Open Quantum Materials Database"}, "ground_state": {"method": "r²SCAN", "program": "dft", "energy_above_hull_meV_per_atom": 0, "magnetic_order": "none"}, "notes_on_the_results": {"notes": ["No value is given. It is a semimetal or a poor metal, with a plasma energy of 0.8 eV in PBEsol, whose few carriers depend too much on the functional and the mesh.", "The run's numbers follow all the same. They may be far off.", "The DFT code relaxed the crystal again in PBEsol, where its volume is 1.5% smaller. Linear response gave its harmonic phonons and their coupling to the electrons, with spin–orbit coupling, on a mesh that stands for a supercell 13 Å wide. The electrons' smearing of 0.4 eV, with which the phonons were calculated, can hide a weak charge-density wave. For the sums over the Fermi surface, the phonons and their coupling were interpolated onto a much denser mesh.", "Coupling: λ = 0.02, with 0.02 states per eV per atom at PBEsol's Fermi level. The phonons that couple have a logarithmic mean of 20.4 meV and a root mean square of 23.1 meV, so λ⟨ω²⟩ = 8 meV². That product goes inversely as the mass of the atoms that move, so it weighs light atoms most, and compares the strength of scattering only between crystals of like masses. The highest phonon is 45.2 meV.", "Phonons under 22.6 meV give half of λ. By wavevector, the 4% of the zone that couples most strongly gives half. The three lowest of the 12 branches give 21%. By the atoms that move, Mg gives 0.00, Nb gives 0.01, Ru gives 0.01 and Ir gives 0.00.", "Transition: the isotropic Eliashberg equations give none down to 0.1 K with an assumed repulsion of μ* = 0.13, or even 0.10.", "The coupling makes the electrons 1 + λ = 1.02 times as heavy, and with that their heat capacity over the temperature is γ = 0.20 mJ/(mol K²) per formula unit. The bands alone give a plasma energy of E = 0.8 eV and a Fermi speed of v = 0.44 × 10⁶ m/s, in the mean over directions. With no isotropic transition, no gap, penetration depth or coherence length is given.", "With an eighth of the points on the mesh for the Fermi surface, λ comes out 4% higher. The density of states on the mesh for the Fermi surface is 13% above the converged one, so λ is probably about as much too high. The figure that is given for the states at the Fermi level is the converged one, and not the mesh's. The phonons' own mesh wasn't refined. The phonons were calculated directly at none of the wavevectors that would double the primitive cell, so an instability there could be missed.", "The remaining notes are on the crystal's structure and ground state.", "Spin–orbit coupling takes the ground state's density of states at the Fermi level from 0.03 to 0.00 per eV per atom."], "on_the_method": {"known_error": "In our tests on 11 heavy superconductors it gave 0.4 to 3.4 times the measured transition temperatures, and typically 0.8 times. Those runs had passed the checks that this one failed."}}, "run_times": {"this_property": ["PBEsol single point (4 atoms, 5×5×5 k-mesh): 4 s on 4 vCPUs (Intel Xeon).", "PBEsol relaxation, 2 runs (4 atoms): 7 s (9×9×9 k-mesh, 5 steps) and 11 s (15×15×15 k-mesh, 2 steps) on 4 vCPUs (Intel Xeon).", "PBEsol+SOC DFPT electron–phonon coupling with its ground state, Boltzmann resistivity and Eliashberg equations (4 atoms, 9×9×9 k-mesh, 3×3×3 q-mesh, 22×22×22 fine k- and q-mesh): 37 min on 60 vCPUs (AMD EPYC).", "Together these used 38 vCPU-hours."]}}